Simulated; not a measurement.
{"formula": "TiVCu4In2", "space_group": "P4/mmm", "property": "altermagnetism and spin splitting", "method": {"name": "r²SCAN", "program": "dft", "known_error": "Its classing of a given order agreed with a second analysis for all 137 antiferromagnets in our tests, so it is as sure as the calculated order and structure."}, "notes": ["In the calculated order, spins are opposed in half of the V–V pairs at 4.39 Å and in all at 6.16 Å. The real crystal's pattern can be another.", "The remaining notes are on the crystal's structure and ground state.", "r²SCAN can give a metal moments that are too large, or that the real one lacks, and can choose the wrong order."], "caution": "The crystal's structure or ground state is in some doubt; see the notes after the results.", "structure": {"cell": {"a": 4.393, "c": 6.159}, "sites": [["Ti", "1a", 0, 0, 0], ["V", "1d", 0.5, 0.5, 0.5], ["Cu", "4i", 0, 0.5, 0.2445], ["In", "1b", 0, 0, 0.5], ["In", "1c", 0.5, 0.5, 0]], "relaxed_in": "r²SCAN", "starting_structure": "a calculated one from the Open Quantum Materials Database"}, "values": {"is_altermagnet": false, "largest_spin_moment_within_a_sphere_μB": 2.37}, "ground_state": {"method": "r²SCAN", "program": "dft", "energy_above_hull_meV_per_atom": 55, "magnetic_order": "antiferromagnetic"}, "notes_on_the_results": {"notes": ["It isn't an altermagnet, since a translation takes one spin's atoms to the other's, which makes the two spins' bands the same at every k-point. None of the orders that were searched is one.", "The remaining notes are on the crystal's structure and ground state.", "In its magnetic order, a distortion strains the crystal by up to 0.2%, which is averaged out in the structure that is given."]}}